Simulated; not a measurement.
{"series": "Loss of thf from B(thf)Z3 as a neutral molecule, in the gas", "what_changes": "the ligand Z, which stays", "about": "These values are gathered from the members' own records, and the series may have further members that aren't given here. A pair of members is compared in the methods that have both. The methods disagree on it if two put it in opposite orders, each by more than any stated margin, and it's otherwise too close to tell if one is within that margin. Signs are counted likewise. A percentage is null where the mean size is within the margin. Agreement between methods doesn't show that they're right.", "quantities": [{"quantity": "the reaction's enthalpy at 298 K, in kJ/mol", "methods_and_checks": ["Single points, in Gaussian bases, on PBE0-D3(BJ) structures, with shared vibrational and spin–orbit terms. CCSD(T) is in a triple-zeta basis, with MP2's correction to quadruple zeta. A member may never have been made. The check that follows covers only the members that are marked as within it. On 25 measured binding enthalpies of neutral ligands (mostly CO on transition metals, and amines and ethers on group 13), ωB97M-V is off by a mean of 13 kJ/mol (12%), and misses the marks that were set beforehand."], "members": [{"member": "BH3(thf) (Z = H)", "note": "It's within the check.", "ωB97M-V": 88.2, "PBE0-D3(BJ)": 92.3, "r²SCAN-D4": 92.5, "ωB97M(2)": 89.2, "CCSD(T)": 86.4}, {"member": "BMe3(thf) (Z = Me)", "note": "It's within the check.", "ωB97M-V": 33.1, "PBE0-D3(BJ)": 27.7, "r²SCAN-D4": 28.9, "ωB97M(2)": 34.9, "CCSD(T)": 37.6}, {"member": "BF3(thf) (Z = F)", "note": "It's within the check.", "ωB97M-V": 72.4, "PBE0-D3(BJ)": 65.7, "r²SCAN-D4": 72.6, "ωB97M(2)": 70.9, "CCSD(T)": 71.4}, {"member": "BCl3(thf) (Z = Cl)", "note": "It's within the check.", "ωB97M-V": 76.8, "PBE0-D3(BJ)": 69.1, "r²SCAN-D4": 68.2, "ωB97M(2)": 77.1, "CCSD(T)": 76.8}, {"member": "BBr3(thf) (Z = Br)", "note": "It's within the check.", "ωB97M-V": 84.9, "PBE0-D3(BJ)": 76.4, "r²SCAN-D4": 72.8, "ωB97M(2)": 85.8, "CCSD(T)": 86.6}], "agreement": {"margin": 4.0, "all methods": {"on_each_member's_sign": {"agree": 5, "disagree": 0}, "on_each_pair's_order": {"agree": 7, "disagree": 1, "too_close_to_tell": 2}}, "PBE0-D3(BJ) against ωB97M-V": {"on_each_member's_sign": {"agree": 5, "disagree": 0}, "on_each_pair's_order": {"agree": 8, "disagree": 0, "too_close_to_tell": 2}, "mean_difference": -4.84, "mean_absolute_difference_as_percent_of_the_mean_size": 9.1, "mean_absolute_difference_in_changes_between_members_as_percent_of_their_mean_size": 22.4}, "r²SCAN-D4 against ωB97M-V": {"on_each_member's_sign": {"agree": 5, "disagree": 0}, "on_each_pair's_order": {"agree": 7, "disagree": 1, "too_close_to_tell": 2}, "mean_difference": -4.08, "mean_absolute_difference_as_percent_of_the_mean_size": 8.3, "mean_absolute_difference_in_changes_between_members_as_percent_of_their_mean_size": 33.9}, "ωB97M(2) against ωB97M-V": {"on_each_member's_sign": {"agree": 5, "disagree": 0}, "on_each_pair's_order": {"agree": 9, "disagree": 0, "too_close_to_tell": 1}, "mean_difference": 0.5, "mean_absolute_difference_as_percent_of_the_mean_size": 1.5, "mean_absolute_difference_in_changes_between_members_as_percent_of_their_mean_size": 5.9}, "CCSD(T) against ωB97M-V": {"on_each_member's_sign": {"agree": 5, "disagree": 0}, "on_each_pair's_order": {"agree": 9, "disagree": 0, "too_close_to_tell": 1}, "mean_difference": 0.68, "mean_absolute_difference_as_percent_of_the_mean_size": 2.5, "mean_absolute_difference_in_changes_between_members_as_percent_of_their_mean_size": 12.5}}}, {"quantity": "the length of the bond that breaks, in Å", "methods_and_checks": ["Relaxed in PBE0-D3(BJ), in the DFT code. On 33 measured gas-phase bond lengths, PBE0-D3(BJ) is off by a mean of 0.009 Å (0.5%), and passes the marks that were set beforehand."], "members": [{"member": "BH3(thf) (Z = H)", "PBE0-D3(BJ)": 1.613}, {"member": "BMe3(thf) (Z = Me)", "PBE0-D3(BJ)": 1.746}, {"member": "BF3(thf) (Z = F)", "PBE0-D3(BJ)": 1.64}, {"member": "BCl3(thf) (Z = Cl)", "PBE0-D3(BJ)": 1.574}, {"member": "BBr3(thf) (Z = Br)", "PBE0-D3(BJ)": 1.554}]}]}